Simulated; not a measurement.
{"formula": "AlTi4Se4S4", "space_group": "F-43m", "property": "Bader charges", "method": {"name": "r²SCAN, with Bader's analysis of the density", "program": "our DFT code", "known_error": "In our tests on over 100 crystals, our DFT code's and VASP's mean charges of an element differed by 0.01 e in the median, and by about 0.3 e at most, in perchlorates, where our DFT code's match a calculation with all the electrons."}, "notes": ["A Bader charge is not an oxidation state: in a salt it's usually smaller, and in an alloy it also counts how the atoms share the space.", "Our own script averages the atoms' charges, and gives any maximum of the density on a bond between two like atoms of a non-metal or metalloid to those atoms.", "The remaining notes are on the crystal's structure and ground state.", "r²SCAN can choose the wrong magnetic order, or give one to a crystal that really has none."], "caution": "The crystal's structure or ground state is in some doubt; see the notes after the results.", "structure": {"cell": {"a": 10.361}, "sites": [["Al", "4a", 0, 0, 0], ["Ti", "16e", 0.3924, 0.3924, 0.3924], ["Se", "16e", 0.1329, 0.1329, 0.1329], ["S", "16e", 0.6208, 0.6208, 0.6208]], "relaxed_in": "r²SCAN", "starting_structure": "a calculated one, made by putting other elements into a structure from the Materials Project or the Crystallography Open Database and relaxing it with the learned potential PET-OMat"}, "values": {"mean_charges_e": {"Al": 2.23, "Ti": 1.72, "Se": -1.23, "S": -1.05}, "mean_basin_volumes_Å3": {"Al": 6.4, "Ti": 9.7, "Se": 30.5, "S": 27.7}}, "ground_state": {"method": "r²SCAN", "program": "our DFT code", "energy_above_hull_meV_per_atom": 12, "magnetic_order": "antiferromagnetic"}, "notes_on_the_results": {"notes": ["The remaining notes are on the crystal's structure and ground state.", "Calculated moments can open a gap as narrow as this crystal's in one that is really a metal, as r²SCAN's do in TaSe₂, though a real gap may also be wider."]}, "run_times": {"this_property": ["Our DFT code, r²SCAN single point with Bader charges (26 atoms, 216 k-points, spin-polarised): 83 s on 16 vCPUs (AMD EPYC)."]}}